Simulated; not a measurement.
{"formula": "NaBiO3", "space_group": "R-3", "property": "elastic stiffness", "method": {"name": "r²SCAN, from the stresses under strains of about 1% with the atoms relaxed, at 0 K", "program": "dft", "known_error": "In our tests of r²SCAN on semiconductors and insulators without moments, the bulk modulus was typically 6% from the measured one (167 crystals), and the shear modulus 4%, mostly too high (57)."}, "notes": ["The constants are the independent ones, in Voigt's notation, with x along a and y in the plane of a and b.", "The first three moduli are a polycrystal's, as Hill's means of Reuss's and Voigt's bounds, and they give the sound speeds and the Debye temperature. The hydrostatic bulk modulus is a single crystal's, in the limit of zero pressure. The minimum conductivity is Cahill's estimate of what vibrations alone would carry in the same solid fully disordered, at high temperature, and isn't the crystal's.", "An elastically stable crystal can still have unstable vibrations.", "The values leave out spin–orbit coupling.", "The remaining notes are on the crystal's structure and ground state.", "The gap in r²SCAN is typically 20 to 30% too narrow, by our tests."], "values": {"bulk_modulus_GPa": 67.9, "shear_modulus_GPa": 31.7, "young_modulus_GPa": 82.4, "poisson_ratio": 0.3, "elastically_stable": true, "elastic_constants_GPa": {"C11": 166, "C12": 83.2, "C13": 27.1, "C33": 76.7, "C44": 21.0, "C14": 4.1, "C15": 3.0}, "density_g_per_cm3": 6.49, "hydrostatic_bulk_modulus_GPa": 60.0, "bulk_modulus_bounds_GPa": [60.0, 75.9], "shear_modulus_bounds_GPa": [28.8, 34.7], "universal_anisotropy_index": 1.3, "bulk_over_shear_modulus": 2.14, "young_moduli_along_x_y_z_GPa": [119, 119, 70.8], "linear_compressibilities_along_x_y_z_per_TPa": [2.81, 2.81, 11.0], "longitudinal_sound_speed_km_per_s": 4.12, "transverse_sound_speed_km_per_s": 2.21, "mean_sound_speed_km_per_s": 2.47, "debye_temperature_K": 303, "minimum_lattice_thermal_conductivity_W_per_m_K": 0.81}, "measured": ["Measured: density 6.5 g/cm³ (given as relative density)."], "structure": {"cell": {"a": 5.586, "c": 15.893}, "sites": [["Na", "6c", 0, 0, 0.1388], ["Bi", "6c", 0, 0, 0.3433], ["O", "18f", 0.0169, 0.3869, 0.9254]], "relaxed_in": "r²SCAN", "starting_structure": "a measured one from the Crystallography Open Database"}, "ground_state": {"method": "r²SCAN", "program": "dft", "energy_above_hull_meV_per_atom": 0, "magnetic_order": "none"}, "run_times": {"this_property": ["r²SCAN relaxation in a fixed cell for the elastic constants, 5 runs (10 atoms, 162 k-points): from 7 s (2 steps) to 16 s (5 steps) on 16 vCPUs (AMD EPYC), summing to 66 s."]}}